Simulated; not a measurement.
{"step": "CHCHCC* → CCHCC* + H*", "face": "PtSi(011)", "about": "Part of a network of reactions for the thermal atomic layer deposition of PtSi on itself. The slab was cut from the crystal at rev-vdW-DF2's lattice (a = 5.657, b = 3.626, c = 5.967 Å), and is 8.2 Å thick, with its lowest 50% of atoms held and Si outermost. In rev-vdW-DF2 it had the lowest surface energy of 37 endings of 9 low-index faces that aren't polar, each in its smallest cell, at chemical potentials midway between those of the film's equilibria with its two neighbouring solids. In rev-vdW-DF2's tests of this slab with Cl, CO and an adatom, a finer k-mesh than the energies' moved an energy of adsorption by up to 0.02 eV (1.4%), and more held layers by 0.11 eV (9.7%), where the percentages are of those energies' mean size.", "method": "Plane-wave PAW DFT in our DFT code. rev-vdW-DF2 made the structures and vibrations, from starts that learned potentials proposed, and r²SCAN+rVV10, optB88-vdW and RPBE are single points on those structures. optB88-vdW is close kin to rev-vdW-DF2, so their agreement shows little, and RPBE has no dispersion, so it binds large fragments too weakly. A star marks what is adsorbed. Each fragment is alone in its cell on a clean face, where a film that grows is crowded and rough. Energies are electronic, with no zero-point energy unless they say so. The slab is Pt48Si48, with its lowest 48 atoms held, in a cell of 1.58 nm² by 25 Å, with a dipole correction. Its k-mesh is 2×2 shifted for structures and 2×2 shifted for energies, which are extrapolated from a Gaussian smearing of 0.2 eV. Each energy had a search for lower electronic states. rev-vdW-DF2's also tested for a magnet, and the other methods have spin only where it found one. Wavenumbers are with the slab held still, so by the reduced mass the stretch of a bond to one of its atoms is too low, by up to about half where that atom is much the lighter. Reactants and products are each at their lowest found, and apart, from runs that aren't among those timed here. Atoms count as bonded within 1.22 times the sum of their covalent radii plus 0.1 Å, and hollows of different stacking aren't told apart.", "search": "The learned potential PET-MAD began 18 scans and 40 guesses with the bonds half made, and refined the lowest, which it also tried at 24 other places. Another learned potential climbed from 32 copies of the lowest tops. DFT tried 3 of the lowest paths, and a lower one may exist. Moves between sites and conformers are taken to be faster than the step. One calculator jumped between all these structures, which is the likely cause of any warning on its trajectory's energy.", "known_errors": ["Against 15 barriers of small molecules on Ru, Rh, Ir and NiAl, derived from measurements (three are those of functionals that match molecular beams, one of them RPBE), the mean absolute error was 0.41 eV (46% of the mean size) in rev-vdW-DF2, 0.50 (55%) in r²SCAN+rVV10, 0.35 (39%) in optB88-vdW and 0.16 (18%) in RPBE. On average rev-vdW-DF2 put the 7 from the gas 0.56 eV (77%) too low, the 5 splittings on the surface 0.29 eV (31%) too low and the 3 recombinations 0.28 eV (22%) too high. In rev-vdW-DF2, 29 differences between them of over 0.2 eV (0.87 on average) were 58% off, and 86% had the right sign. So rev-vdW-DF2 missed our pass mark (0.2 eV and 25%, with differences under 50% off and 85% right in sign). RPBE met it. Trends between faces are barely tested. No measured case had a halogen, a precursor or a large ligand, or was on Mo or a silicide.", "A random 162 steps were searched again on PET-MAD alone, about three times as hard and from another seed. In rev-vdW-DF2 its top was over 0.1 eV lower (about 14% of a typical barrier) in 24, and that much higher in 11. Only 10 of the lower ones were converged saddles that lead to the products, and those were at most 0.5 eV lower.", "As a test of the program alone, VASP made r²SCAN+rVV10 single points on the same structures for 1099 steps of smaller fragments without spin. Its barriers differed from our DFT code's by a mean 0.004 eV (0.6% of their mean size), and by at most 0.03."], "outcome": "The top is a saddle that was converged on DFT's forces, with a negative curvature along its mode. DFT relaxations from its two sides gave the structures before and after it. Those could stop at 0.05 eV/Å, so either may be a shelf and no true minimum.", "top_above_the_reactants_eV": {"rev-vdW-DF2": 1.8, "r²SCAN+rVV10": 1.91, "optB88-vdW": 1.89, "RPBE": 2.1, "range": "0.30 eV, 16% of their mean size (0.11 eV without RPBE)"}, "reaction_energy_eV": {"rev-vdW-DF2": 0.73, "r²SCAN+rVV10": 0.71, "optB88-vdW": 0.75, "RPBE": 0.99, "range": "0.28 eV, 35% of their mean size (0.04 eV without RPBE)", "signs": "agree"}, "rates": {"about": "By transition-state theory, at kT/h over the highest in free energy of the top and the two sides, with no tunnelling, diffusion or count of equivalent paths. Where two fragments meet, a constant is per site, and is to be multiplied by both coverages. The adsorbate's atoms vibrate harmonically on a rigid slab, with imaginary modes and those under 50 cm⁻¹ raised to that, which understates the entropy of what is loosely bound.", "°C": [200, 300, 400], "forward": {"rev-vdW-DF2_zero_point_change_to_the_top_eV": -0.18, "rev-vdW-DF2_prefactor_over_the_top_at_300_°C_per_s": "3.8e+12", "log10_rate_constant_per_s": {"rev-vdW-DF2": [-4.8, -1.7, 0.5], "r²SCAN+rVV10": [-5.8, -2.6, -0.3], "optB88-vdW": [-5.7, -2.5, -0.2], "RPBE": [-7.9, -4.3, -1.7], "range": [3.1, 2.6, 2.2], "range_without_RPBE": [1.0, 0.9, 0.8]}}, "backward": {"rev-vdW-DF2_zero_point_change_to_the_top_eV": -0.08, "rev-vdW-DF2_prefactor_over_the_top_at_300_°C_per_s": "9.2e+12", "log10_rate_constant_per_s": {"rev-vdW-DF2": [2.3, 4.2, 5.5], "r²SCAN+rVV10": [1.1, 3.2, 4.7], "optB88-vdW": [1.6, 3.6, 5.0], "RPBE": [2.0, 3.9, 5.3], "range": [1.2, 1.0, 0.8], "range_without_RPBE": [1.2, 1.0, 0.8]}}}, "in_rev-vdW-DF2": {"apart": {"CHCHCC*": "C to 1 Si (×2)", "CCHCC*": "C to 1 Si; C to 1 Pt and 1 Si", "H*": "H to 1 Si"}, "along_the_path": {"before": {"eV_against_the_top_on_the_structures_mesh": -1.64, "parting_C5–H6_Å": 1.1, "bonded": "C to 1 Pt and 1 Si; C to 1 Si"}, "top": {"eV_against_the_top_on_the_structures_mesh": 0.0, "parting_C5–H6_Å": 1.48, "bonded": "C to 1 Si; C to 1 Pt and 1 Si; H to 1 Si"}, "after": {"eV_against_the_top_on_the_structures_mesh": -1.11, "parting_C5–H6_Å": 3.15, "bonded": "C to 1 Si; C to 1 Pt and 1 Si; H to 1 Si"}}, "at_the_top": {"bonds_to_the_slab_Å": {"C1–Si(s)": [1.81], "C5–Si(s)": [1.88], "C5–Pt(s)": [2.21], "H6–Si(s)": [1.7]}, "own_bonds_Å": {"C1–C2": 1.25, "C2–C3": 1.38, "C3–H4": 1.1, "C3–C5": 1.4}, "bader_charge_e": -1.76, "bader_charges_e": {"C1": -0.65, "C2": -0.29, "C3": 0.08, "H4": 0.08, "C5": -0.79, "H6": -0.2}, "work_function_eV": {"clean": 5.07, "with_it": 4.84}, "d_band_centre_of_the_bonded_atoms_when_clean_eV": -3.28, "largest_move_of_a_slab_atom_Å": 0.16, "wavenumbers_cm-1": "1166i 119 183 223 292 369 393 423 492 667 724 834 1077 1187 1354 1407 1992 3022", "structure_Å": "C1 0.00 0.00 1.33; C2 0.49 -1.07 1.72; C3 1.06 -2.31 1.94; H4 0.93 -2.81 2.91; C5 1.87 -2.91 0.97; H6 3.30 -2.65 1.26; Si(s) -0.56 1.00 -0.08; Pt(s) 1.98 -2.20 -1.12; Si(s) 1.91 -4.52 0.01; Si(s) 4.23 -2.09 -0.05"}}, "run_times": ["a search for a fragment's poses with the learned potential PET-MAD (102 atoms): 571 s on 16 vCPUs (Intel Xeon).", "a search for a step's saddles with the learned potential PET-MAD (102 atoms): 782 s on 16 vCPUs (AMD EPYC).", "rev-vdW-DF2 search for a saddle and its ends in our DFT code, with the learned potential PET-MAD choosing the steps, 2 runs (102 atoms): 934 to 1,505 s each on 16 vCPUs (Intel Xeon).", "rev-vdW-DF2 relaxation of a slab in our DFT code (96 atoms): 43 s on 16 vCPUs (AMD EPYC).", "rev-vdW-DF2 single point on a slab in our DFT code, with a search for lower electronic states, 3 runs (96 to 102 atoms): 25 to 577 s each on 16 vCPUs (AMD EPYC, Intel Xeon).", "r²SCAN+rVV10 single point on a slab in our DFT code, with a search for lower electronic states, 2 runs (96 to 102 atoms): 137 to 255 s each on 16 vCPUs (AMD EPYC).", "optB88-vdW single point on a slab in our DFT code, with a search for lower electronic states, 2 runs (96 to 102 atoms): 42 to 74 s each on 16 vCPUs (AMD EPYC).", "RPBE single point on a slab in our DFT code, with a search for lower electronic states, 2 runs (96 to 102 atoms): 25 to 34 s each on 16 vCPUs (AMD EPYC).", "searches for saddles and their ends with a learned potential, and not DFT (102 atoms): 16 s on one shared H100.", "rev-vdW-DF2 force constants of an adsorbate by finite differences in our DFT code (102 atoms): 763 s on 16 vCPUs (AMD EPYC)."]}